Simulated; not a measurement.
{"formula": "Y3Cu4Au2", "space_group": "C2/m", "property": "Bader charges", "method": {"name": "r²SCAN, with Bader's analysis of the density", "program": "our DFT code", "known_error": "In our tests on over 100 crystals, our DFT code's and VASP's mean charges of an element differed by 0.01 e in the median, and by about 0.3 e at most, in perchlorates, where our DFT code's match a calculation with all the electrons."}, "notes": ["Sites are numbered by element in the order of the structure's list, and are given only where an element's atoms differ by 0.05 e or more.", "A Bader charge is not an oxidation state: in a salt it's usually smaller, and in an alloy it also counts how the atoms share the space.", "Our own script averages the atoms' charges, and gives any maximum of the density on a bond between two like atoms of a non-metal or metalloid to those atoms.", "Electrons between the atoms, as in an electride, count as an atom's unless the density has a maximum there.", "The values leave out spin–orbit coupling."], "values": {"mean_charges_e": {"Y": 1.75, "Cu": -0.6, "Au": -1.41}, "charges_of_unlike_sites_e": {"Cu1": -0.53, "Cu2": -0.68}, "mean_basin_volumes_Å3": {"Y": 15.5, "Cu": 18.4, "Au": 27.2}}, "structure": {"cell": {"a": 10.425, "b": 4.312, "c": 8.358, "beta": 111.83}, "sites": [["Y", "2a", 0, 0, 0], ["Y", "4i", 0.3373, 0, 0.3288], ["Cu", "4i", 0.0561, 0, 0.3989], ["Cu", "4i", 0.2722, 0, 0.9508], ["Au", "4i", 0.3826, 0, 0.7214]], "relaxed_in": "r²SCAN", "starting_structure": "a calculated one from the Alexandria database"}, "ground_state": {"method": "r²SCAN", "program": "our DFT code", "energy_above_hull_meV_per_atom": 58, "magnetic_order": "none"}, "run_times": {"this_property": ["Our DFT code, r²SCAN single point with Bader charges (9 atoms, 576 k-points): 17 s on 16 vCPUs (AMD EPYC)."]}}